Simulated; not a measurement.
{"formula": "Ba2MnB6O12", "space_group": "R-3", "property": "infrared spectrum", "method": {"name": "r²SCAN+U (U = 1.7 eV on Mn), from the harmonic vibrations at Γ and the Born charges, with those charges from Berry phases, and with the electronic permittivity in HSE06", "program": "dft", "known_error": "In our tests of r²SCAN on 200 measured infrared and Raman lines of 41 crystals, half of the frequencies were within 1.6% and nine in ten within 7%, soft ones worst, but no intensity was compared with a measurement; none of those tests was on a magnet."}, "notes": ["In our tests HSE06's electronic permittivity was 5% below the measured one in MnO, and 7 to 25% below PBEsol+U's in four oxides.", "By symmetry, the optical modes are 10Ag + 10Eg, seen in Raman spectra alone; and 10Au + 10Eu, seen in infrared spectra alone.", "Only a few kinds of bond are examined in naming a mode's motion, so it may also stretch others.", "The lines are at their harmonic, transverse frequencies. Stability away from Γ wasn't calculated. Intensities are areas, averaged over directions and for a mole of the formula as it's written. A relative one has the largest as 100, and is null where symmetry forbids the line. Brackets give the direction of the field that is absorbed. Only the main shares of the kinetic energy are given.", "The remaining notes are on the crystal's structure and ground state.", "In our tests on oxides of divalent Mn or Ni, the gap in r²SCAN with a U was mostly too narrow, by up to 1.8 eV.", "r²SCAN+U can choose the wrong magnetic order, or give one to a crystal that really has none."], "caution": "Some of these results are doubtful; see the notes after them.", "structure": {"cell": {"a": 7.118, "c": 16.92}, "sites": [["Ba", "6c", 0, 0, 0.2105], ["Mn", "3a", 0, 0, 0], ["B", "18f", 0.0522, 0.2217, 0.5874], ["O", "18f", 0.0022, 0.7598, 0.0828], ["O", "18f", 0.0497, 0.2133, 0.4113]], "relaxed_in": "r²SCAN+U (U = 1.7 eV on Mn)", "starting_structure": "a measured one from the Crystallography Open Database"}, "values": {"infrared_active_lines": 20, "strongest_line_cm-1": 1413, "its_intensity_km_per_mol": 6858, "total_intensity_km_per_mol": 16857, "highest_polar_longitudinal_frequency_cm-1": 1531, "lines": [{"frequency_cm-1": 93, "symmetry": "Ag", "relative_intensity": null, "raman_active": true, "kinetic_energy": "Ba 98%"}, {"frequency_cm-1": 98, "symmetry": "Eg", "relative_intensity": null, "raman_active": true, "kinetic_energy": "Ba 86%"}, {"frequency_cm-1": 110, "symmetry": "Eu (⊥ c)", "relative_intensity": 1, "raman_active": false, "kinetic_energy": "Ba 34%, O 34%, Mn 25%"}, {"frequency_cm-1": 119, "symmetry": "Au (∥ c)", "relative_intensity": 3, "raman_active": false, "kinetic_energy": "O 44%, Ba 41%"}, {"frequency_cm-1": 128, "symmetry": "Eu (⊥ c)", "relative_intensity": 3, "raman_active": false, "kinetic_energy": "O 74%, Ba 16%"}, {"frequency_cm-1": 140, "symmetry": "Eg", "relative_intensity": null, "raman_active": true, "kinetic_energy": "O 72%, B 18%", "motion": "shifts B₃O₆ groups"}, {"frequency_cm-1": 150, "symmetry": "Eg", "relative_intensity": null, "raman_active": true, "kinetic_energy": "O 83%"}, {"frequency_cm-1": 153, "symmetry": "Ag", "relative_intensity": null, "raman_active": true, "kinetic_energy": "O 76%, B 24%", "motion": "shifts B₃O₆ groups"}, {"frequency_cm-1": 188, "symmetry": "Au (∥ c)", "relative_intensity": 0, "raman_active": false, "kinetic_energy": "Mn 52%, O 35%"}, {"frequency_cm-1": 197, "symmetry": "Eu (⊥ c)", "relative_intensity": 10, "raman_active": false, "kinetic_energy": "Mn 53%, O 38%"}, {"frequency_cm-1": 204, "symmetry": "Ag", "relative_intensity": null, "raman_active": true, "kinetic_energy": "O 85%", "motion": "turns B₃O₆ groups"}, {"frequency_cm-1": 221, "symmetry": "Eg", "relative_intensity": null, "raman_active": true, "kinetic_energy": "O 96%", "motion": "bends B₃O₆ groups"}, {"frequency_cm-1": 222, "symmetry": "Au (∥ c)", "relative_intensity": 0, "raman_active": false, "kinetic_energy": "O 76%", "motion": "turns B₃O₆ groups"}, {"frequency_cm-1": 228, "symmetry": "Eu (⊥ c)", "relative_intensity": 1, "raman_active": false, "kinetic_energy": "O 83%", "motion": "turns B₃O₆ groups"}, {"frequency_cm-1": 266, "symmetry": "Au (∥ c)", "relative_intensity": 6, "raman_active": false, "kinetic_energy": "O 70%, Mn 29%", "motion": "bends B₃O₆ groups"}, {"frequency_cm-1": 321, "symmetry": "Ag", "relative_intensity": null, "raman_active": true, "kinetic_energy": "O 92%", "motion": "bends B₃O₆ groups"}, {"frequency_cm-1": 402, "symmetry": "Eu (⊥ c)", "relative_intensity": 5, "raman_active": false, "kinetic_energy": "O 97%", "motion": "bends B₃O₆ groups"}, {"frequency_cm-1": 403, "symmetry": "Eg", "relative_intensity": null, "raman_active": true, "kinetic_energy": "O 98%", "motion": "bends B₃O₆ groups"}, {"frequency_cm-1": 487, "symmetry": "Eg", "relative_intensity": null, "raman_active": true, "kinetic_energy": "O 79%, B 21%", "motion": "bends B₃O₆ groups"}, {"frequency_cm-1": 492, "symmetry": "Eu (⊥ c)", "relative_intensity": 0, "raman_active": false, "kinetic_energy": "O 78%, B 21%", "motion": "bends B₃O₆ groups"}, {"frequency_cm-1": 600, "symmetry": "Ag", "relative_intensity": null, "raman_active": true, "kinetic_energy": "O 68%, B 32%", "motion": "bends B₃O₆ groups"}, {"frequency_cm-1": 603, "symmetry": "Au (∥ c)", "relative_intensity": 0, "raman_active": false, "kinetic_energy": "O 68%, B 32%", "motion": "bends B₃O₆ groups"}, {"frequency_cm-1": 643, "symmetry": "Ag", "relative_intensity": null, "raman_active": true, "kinetic_energy": "O 74%, B 26%", "motion": "bends B₃O₆ groups"}, {"frequency_cm-1": 649, "symmetry": "Au (∥ c)", "relative_intensity": 0, "raman_active": false, "kinetic_energy": "O 72%, B 28%", "motion": "bends B₃O₆ groups"}, {"frequency_cm-1": 681, "symmetry": "Eg", "relative_intensity": null, "raman_active": true, "kinetic_energy": "B 86%", "motion": "bends B₃O₆ groups"}, {"frequency_cm-1": 701, "symmetry": "Eu (⊥ c)", "relative_intensity": 0, "raman_active": false, "kinetic_energy": "B 84%, O 16%", "motion": "bends B₃O₆ groups"}, {"frequency_cm-1": 701, "symmetry": "Au (∥ c)", "relative_intensity": 12, "raman_active": false, "kinetic_energy": "B 71%, O 28%", "motion": "bends B₃O₆ groups"}, {"frequency_cm-1": 749, "symmetry": "Ag", "relative_intensity": null, "raman_active": true, "kinetic_energy": "B 70%, O 30%", "motion": "bends B₃O₆ groups"}, {"frequency_cm-1": 783, "symmetry": "Au (∥ c)", "relative_intensity": 0, "raman_active": false, "kinetic_energy": "O 100%", "motion": "stretches B–O symmetrically"}, {"frequency_cm-1": 784, "symmetry": "Ag", "relative_intensity": null, "raman_active": true, "kinetic_energy": "O 100%"}, {"frequency_cm-1": 964, "symmetry": "Eu (⊥ c)", "relative_intensity": 5, "raman_active": false, "kinetic_energy": "O 84%, B 16%", "motion": "stretches B–O"}, {"frequency_cm-1": 972, "symmetry": "Eg", "relative_intensity": null, "raman_active": true, "kinetic_energy": "O 86%", "motion": "stretches B–O"}, {"frequency_cm-1": 1115, "symmetry": "Au (∥ c)", "relative_intensity": 0, "raman_active": false, "kinetic_energy": "B 52%, O 48%", "motion": "stretches B–O antisymmetrically"}, {"frequency_cm-1": 1115, "symmetry": "Ag", "relative_intensity": null, "raman_active": true, "kinetic_energy": "B 51%, O 49%", "motion": "stretches B–O antisymmetrically"}, {"frequency_cm-1": 1236, "symmetry": "Eg", "relative_intensity": null, "raman_active": true, "kinetic_energy": "B 67%, O 33%", "motion": "stretches B–O"}, {"frequency_cm-1": 1240, "symmetry": "Eu (⊥ c)", "relative_intensity": 98, "raman_active": false, "kinetic_energy": "B 65%, O 35%", "motion": "stretches B–O"}, {"frequency_cm-1": 1413, "symmetry": "Eg", "relative_intensity": null, "raman_active": true, "kinetic_energy": "B 72%, O 28%", "motion": "stretches B–O"}, {"frequency_cm-1": 1413, "symmetry": "Eu (⊥ c)", "relative_intensity": 100, "raman_active": false, "kinetic_energy": "B 72%, O 28%", "motion": "stretches B–O"}, {"frequency_cm-1": 1510, "symmetry": "Au (∥ c)", "relative_intensity": 0, "raman_active": false, "kinetic_energy": "B 75%, O 25%", "motion": "stretches B–O"}, {"frequency_cm-1": 1539, "symmetry": "Ag", "relative_intensity": null, "raman_active": true, "kinetic_energy": "B 74%, O 26%", "motion": "stretches B–O"}]}, "ground_state": {"method": "r²SCAN+U", "program": "dft", "energy_above_hull_meV_per_atom": 0, "magnetic_order": "ferromagnetic", "kind_of_order_is_decided_in_this_method": false}, "notes_on_the_results": {"notes": ["The second strongest line, at 1240 cm⁻¹, is 98% as strong as the strongest, so a small error could make them change places.", "The Born charges, as means over directions and each element's atoms, are 2.71 for Ba, 2.47 for Mn, 2.12 for B and −1.71 for O. A line's dipole needn't follow from the mean Born charges, since their principal values run from 0.84 to 3.16 for B and from −2.69 to −0.76 for O.", "The remaining notes are on the crystal's structure and ground state.", "The magnetic order is undecided, since the lowest states are too close to rank with confidence.", "The gap depends on the order: in r²SCAN+U and on the same k-points, another state, with opposed spins and no net moment, has a gap that is 0.10 eV wider."]}, "run_times": {"this_property": ["r²SCAN+U finite-difference Γ-point phonons with their ground state (21 atoms, 50 k-points, spin-polarised): 7.2 min on 16 vCPUs (AMD EPYC).", "r²SCAN+U single point with Berry-phase polarisation (21 atoms, 4×4×4 k-mesh, spin-polarised): 47 s on 4 vCPUs (AMD EPYC).", "r²SCAN+U single point with Berry-phase polarisation, 21 runs (21 atoms, 4×4×4 k-mesh, spin-polarised): 41 to 60 s each on 16 vCPUs (AMD EPYC), summing to 17 min.", "HSE06 single point (21 atoms, 16 k-points, spin-polarised): 18 s on 16 vCPUs (AMD EPYC).", "HSE06 DFPT permittivity and Born charges with their ground state (21 atoms, 16 k-points, spin-polarised): 8.7 min on 16 vCPUs (AMD EPYC).", "Together these used 9.0 vCPU-hours."]}}